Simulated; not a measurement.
{"formula": "BaAgO2", "space_group": "Cmcm", "property": "optical response and colour of a metal", "method": {"name": "r²SCAN", "program": "dft", "known_error": "In our tests on 21 metals, its reflectance near 633 nm missed the measured one by 4 percentage points in the median, but by 19 to 28 in copper, TiN and AuAl₂, and in an earlier test by 38 in VN."}, "notes": ["The spectrum is that of independent particles, without local fields or spin–orbit coupling. The free electrons' damping isn't calculated, but taken as 0.1 eV. The transitions between bands are smeared by 0.1 eV, and their lifetimes, which would smooth peaks and dips, are left out.", "A reflectance is a flat surface's at normal incidence, and the colour is that of its mirror reflection in daylight. They and ε are means over polarisations. The film is free-standing and has that mean ε, and the sunlight is AM1.5G. The sphere is far smaller than the wavelength, and a value for a range is a mean over photon energy. The dip is the lowest clear local minimum from 390 to 750 nm, and its place is only rough.", "The lowest plasmon is taken as the first energy at which ε₁ rises through zero with an ε₂ under 2, or under 5 if that zero is sharp. The strongest peak of energy loss can lie far higher."], "caution": "Some of these results are doubtful; see the notes after them.", "structure": {"cell": {"a": 3.839, "b": 17.424, "c": 4.328}, "sites": [["Ag", "4c", 0, 0.0628, 0.25], ["Ba", "4c", 0, 0.3317, 0.25], ["O", "4c", 0, 0.1824, 0.25], ["O", "4c", 0, 0.9417, 0.25]], "relaxed_in": "r²SCAN", "starting_structure": "a calculated one from the Materials Project"}, "values": {"unscreened_plasma_energy_of_free_electrons_eV": 3.19, "least_unscreened_plasma_energy_over_polarisations_eV": 0.24, "polarisation_of_plasmon_and_onset": "along c", "lowest_plasmon_eV": 2.64, "interband_onset_eV": 2.94, "width_of_clear_window_above_plasmon_eV": 0.3, "reflectance_percent": {"450 nm": 16, "550 nm": 34, "633 nm": 41, "650 nm": 42}, "permittivity_at_633_nm": {"ε1": 3.5, "ε2": 0.91}, "dip_in_reflectance": {"wavelength_nm": 440, "reflectance_percent": 15}, "interband_ε2": {"0.5 eV": 0.25, "0.75 eV": 0.0, "1 eV": 0.0, "1.25 eV": 0.0, "1.5 eV": 0.04, "2 eV": 0.88, "3 eV": 2.6, "5 eV": 2.9}, "colour_CIELAB": {"L*": 65, "a*": 1, "b*": 26, "C*": 26}, "sunlight_absorbed_by_an_opaque_piece_percent": 63, "daylight_through_a_10_nm_film_percent": 82, "width_of_hyperbolic_range_eV": 2.11, "absorption_of_a_small_sphere_in_water_um2_per_um3": {"400 to 700 nm": 23, "700 to 1350 nm": 1.9}, "mean_interband_ε2_from_800_to_2500_nm": 0.02}, "ground_state": {"method": "r²SCAN", "program": "dft", "energy_above_hull_meV_per_atom": 52, "magnetic_order": "none"}, "notes_on_the_results": {"notes": ["The free electrons' plasma energy is 3.19 eV (0.2 along a, 0.2 along b and 5.5 along c). The plasmon is given for light polarised along c, where the crystal conducts best. With the transitions between bands, the lowest plasmon lies at 2.64 eV, where that polarisation's ε₁ rises through zero and ε₂, with the free electrons' part, is 0.73. By axis, the lowest plasmons are: none under 8 eV along a, 3.61 eV along b and 2.64 eV along c.", "Up to 8 eV, the mean ε₂ of the transitions between bands has local peaks of 5.8 at 3.3 eV, 4.1 at 5.3 eV and 3.5 at 7.1 eV. For light polarised along c, the ε₂ of the transitions between bands first reaches 1 at 2.94 eV. It stays under 1 from the plasmon up to 2.94 eV, which is a clear window of 0.30 eV.", "At 633 nm, by axis, ε is 4.4 + 0.11i along a, 9.6 + 1.9i along b and −3.5 + 0.72i along c. Depending on the polarisation, it reflects 13% along a, 27% along b and 84% along c, a contrast of 72 points by the unrounded values.", "Between 0.5 and 5 eV, a small sphere of it in water absorbs with its most prominent peak at 1.95 eV, where its cross-section for each volume is 97 μm² per μm³ and ε is −3.6 + 0.72i for the polarisation that absorbs most. The sphere's plasmon needs ε₁ near −3.5 and a small ε₂.", "From 0.3 eV, the lowest energy that is looked at, to 2.41 eV the crystal is hyperbolic: ε₁ is negative for one polarisation and positive for another, and in both larger in size than ε₂. The loss matters least at 1.43 eV, where ε is 4.2 + 0.01i along a, 7.7 + 0.03i along b and −11 + 1.0i along c. Its upper end is set by the negative ε₁, and just beyond it ε is −0.86 + 0.87i along c.", "r²SCAN puts the filled d bands of Ag too high, so any transitions from them begin too low, in a true metal by some tenths of an eV. Its free electrons move almost only along one direction. Such a metal often opens a gap by a Peierls distortion, which needs a larger cell or less symmetry than the relaxation allows.", "The remaining notes are on the crystal's structure and ground state.", "The crystal lies 52 meV per atom above another structure of this formula, one built by analogy with a form of CaAgO₂, in space group P4/mmm.", "By the formula's charges, there are holes on its Ag or its anions, which r²SCAN may spread too far. So the real crystal may have moments or a gap, as most other salts with such holes do in our calculations."]}, "run_times": {"this_property": ["r²SCAN single point with independent-particle optics (8 atoms, 450 k-points, 225-point k-mesh for the optics, 95 bands, k·p interpolation between the k-points): 74 s on 4 vCPUs (Intel Xeon)."]}}